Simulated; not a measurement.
{"formula": "SrMg9Ga2", "space_group": "I4_1/amd", "property": "plasma frequency and Fermi velocity", "method": {"name": "r²SCAN", "program": "The DFT code and BoltzTraP2 26.3.1", "known_error": "In our tests on 28 metals, its plasma frequencies missed the measured ones by 13% in the median and were mostly too high, most of all in the magnets Fe and FeSn, at 1.7 and 2.6 times the measured."}, "notes": ["BoltzTraP2 interpolated the bands from 1881 irreducible k-points. The sums over the Fermi surface are at 300 K, without spin–orbit coupling. The plasma frequency is Drude's, unscreened. All electrons are taken to have one mean free path λ, which isn't calculated. Correlations that make electrons heavier are left out."], "structure": {"origin_choice": 2, "cell": {"a": 12.046, "c": 7.703}, "sites": [["Sr", "4a", 0, 0.75, 0.125], ["Mg", "4b", 0, 0.25, 0.375], ["Mg", "32i", 0.1231, 0.0502, 0.1857], ["Ga", "8d", 0, 0, 0.5]], "relaxed_in": "r²SCAN", "starting_structure": "a calculated one from the Alexandria database"}, "values": {"plasma_frequency_eV": 3.29, "rms_fermi_velocity_1e5_m_per_s": 4.38, "resistivity_times_mean_free_path_1e-16_ohm_m2": 21.8, "lowest_plasma_frequency_eV": 3.08, "highest_plasma_frequency_eV": 3.68, "resistivity_times_mean_free_path_along_best_axis_1e-16_ohm_m2": 18.5, "resistivity_times_mean_free_path_along_worst_axis_1e-16_ohm_m2": 23.9}, "ground_state": {"method": "r²SCAN", "program": "dft", "energy_above_hull_meV_per_atom": 31, "magnetic_order": "none"}, "notes_on_the_results": {"notes": ["The plasma frequency is 3.08 eV in the ab plane and 3.68 along c, with a root mean square of 3.29. On their own k-mesh, these sums have 0.50 states per eV and atom at the Fermi level.", "The resistivity times λ is 23.9 × 10⁻¹⁶ Ω m² in the ab plane and 18.5 along c, with a harmonic mean of 21.8."]}, "run_times": {"this_property": ["r²SCAN single point with band energies, 12 runs (24 atoms, 96 k-points): from 11 s (bands at 26 k-points) to 75 s (bands at 940 k-points) on 16 vCPUs, summing to 9.4 min.", "BoltzTraP2, band interpolation and Boltzmann transport, 6 runs (24 atoms): from 3 s (9 bands, 26 irreducible k-points) to 35 s (11 bands, 1,881 irreducible k-points) on 4 vCPUs (AMD EPYC), summing to 61 s.", "Together these used 2.6 vCPU-hours."]}}